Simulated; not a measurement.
{"formula": "Mg3PdPt2", "space_group": "P4/mmm", "property": "orbital make-up of the electronic states", "method": {"name": "r²SCAN, with Löwdin's projections of the states", "program": "our DFT code", "known_error": "In our tests on 61 crystals, our DFT code and VASP agreed within 0.05 eV on a centre and 1 point on a share nine times in ten, but another choice of orbitals often changes a share by 10 to 60% of itself, and typically moves a centre by 0.1 eV, or by 0.3 for an early metal's d and 0.7 for a metal's p."}, "notes": ["Our DFT code projects the states on free atoms' orbitals, made orthogonal by Löwdin's method, and our own script averages over energy, so counts and shares are approximate.", "A shell's centre is the mean energy of the middle 80% of its filled states, over all its element's atoms, and its marks are the means around their 10% and 90% points. Its count includes its share of the bonds, so a formally empty shell has one too.", "Energies are from the Fermi level, and states are counted down to −12 eV. A shell may have gaps between its marks, so its centre is a mean and needn't be a level. Weight in a distant band can pull a mark far out, and the centre too.", "Densities of states are of both spins, and are converged to about 5%, except beside narrow peaks and in dips. Those at the Fermi level are averaged over about 0.1 eV, so beside a steep edge they take in its tail.", "These states are calculated without spin–orbit coupling, which would split Pt 5d."], "caution": "Some of these results are doubtful; see the notes after them.", "values": {"filled_shells": {"Pd 4d": {"electrons_per_atom": 9.6, "centre_eV": -3.14, "lower_mark_eV": -4.4, "upper_mark_eV": -2.0}, "Pt 5d": {"electrons_per_atom": 9.4, "centre_eV": -3.38, "lower_mark_eV": -5.0, "upper_mark_eV": -1.9}}, "states_at_the_fermi_level_per_eV_per_atom": 0.2, "mean_states_per_eV_per_atom_in_ranges_from_the_fermi_level": {"−1.5 to 0 eV": 0.28, "−0.3 to 0 eV": 0.21, "0 to 0.3 eV": 0.21, "0 to 1.5 eV": 0.28}, "shares_at_the_fermi_level_percent": {"Pt 5d": 15, "Pd 4d": 7, "the rest": 78}, "states_at_the_fermi_level_per_eV_per_atom_of_its_element": {"Pd 4d": 0.09, "Pt 5d": 0.092}}, "structure": {"cell": {"a": 2.995, "c": 10.375}, "sites": [["Mg", "1a", 0, 0, 0], ["Mg", "2g", 0, 0, 0.3322], ["Pd", "1d", 0.5, 0.5, 0.5], ["Pt", "2h", 0.5, 0.5, 0.1674]], "relaxed_in": "r²SCAN", "starting_structure": "a calculated one from the Alexandria database"}, "ground_state": {"method": "r²SCAN", "program": "our DFT code", "energy_above_hull_meV_per_atom": 6, "magnetic_order": "none"}, "notes_on_the_results": {"notes": ["Within 1.5 eV of the Fermi level the density of states, per eV and atom and averaged over about 0.1 eV, is highest (0.49) at the lower end of that range. Within 1.5 eV of the Fermi level it is lowest (0.20) at the Fermi level.", "The rest of the states lies in shells that aren't named, such as most elements' outer s, or in no orbital, as between the atoms. At the Fermi level it is so large that the named shells are a poor description. Most metals' empty p shells aren't projected on, so their neighbours' counts and shares take in part of that weight."]}, "run_times": {"this_property": ["Our DFT code, r²SCAN single point with density of states (6 atoms, 576 k-points, 3,388-point k-mesh for the density of states): 30 s on 4 vCPUs (AMD EPYC)."]}}